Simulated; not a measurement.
{"step": "SiCl2N(CH3)2* → SiClN(CH3)2* + Cl*", "face": "PtSi(011)", "about": "Part of a network of reactions for the thermal atomic layer deposition of PtSi on itself. The slab was cut from the crystal at rev-vdW-DF2's lattice (a = 5.657, b = 3.626, c = 5.967 Å), and is 8.2 Å thick, with its lowest 50% of atoms held and Si outermost. In rev-vdW-DF2 it had the lowest surface energy of 37 endings of 9 low-index faces that aren't polar, each in its smallest cell, at chemical potentials midway between those of the film's equilibria with its two neighbouring solids. In rev-vdW-DF2's tests of this slab with Cl, CO and an adatom, a finer k-mesh than the energies' moved an energy of adsorption by up to 0.02 eV (1.4%), and more held layers by 0.11 eV (9.7%), where the percentages are of those energies' mean size.", "method": "Plane-wave PAW DFT in our DFT code. rev-vdW-DF2 made the structures and vibrations, from starts that learned potentials proposed, and r²SCAN+rVV10, optB88-vdW and RPBE are single points on those structures. optB88-vdW is close kin to rev-vdW-DF2, so their agreement shows little, and RPBE has no dispersion, so it binds large fragments too weakly. A star marks what is adsorbed. Each fragment is alone in its cell on a clean face, where a film that grows is crowded and rough. Energies are electronic, with no zero-point energy unless they say so. The slab is Pt48Si48, with its lowest 48 atoms held, in a cell of 1.58 nm² by 27.5 Å, with a dipole correction. Its k-mesh is 2×2 shifted for structures and 2×2 shifted for energies, which are extrapolated from a Gaussian smearing of 0.2 eV. Each energy had a search for lower electronic states. rev-vdW-DF2's also tested for a magnet, and the other methods have spin only where it found one. Wavenumbers are with the slab held still, so by the reduced mass the stretch of a bond to one of its atoms is too low, by up to about half where that atom is much the lighter. Reactants and products are each at their lowest found, and apart, from runs that aren't among those timed here. Atoms count as bonded within 1.22 times the sum of their covalent radii plus 0.1 Å, and hollows of different stacking aren't told apart.", "search": "The learned potential PET-MAD began 18 scans and 40 guesses with the bonds half made, and refined the lowest, which it also tried at 24 other places. Another learned potential climbed from 32 copies of the lowest tops. DFT tried 3 of the lowest paths, and a lower one may exist. Moves between sites and conformers are taken to be faster than the step. One calculator jumped between all these structures, which is the likely cause of any warning on its trajectory's energy.", "known_errors": ["Against 15 barriers of small molecules on Ru, Rh, Ir and NiAl, derived from measurements (three are those of functionals that match molecular beams, one of them RPBE), the mean absolute error was 0.41 eV (46% of the mean size) in rev-vdW-DF2, 0.50 (55%) in r²SCAN+rVV10, 0.35 (39%) in optB88-vdW and 0.16 (18%) in RPBE. On average rev-vdW-DF2 put the 7 from the gas 0.56 eV (77%) too low, the 5 splittings on the surface 0.29 eV (31%) too low and the 3 recombinations 0.28 eV (22%) too high. In rev-vdW-DF2, 29 differences between them of over 0.2 eV (0.87 on average) were 58% off, and 86% had the right sign. So rev-vdW-DF2 missed our pass mark (0.2 eV and 25%, with differences under 50% off and 85% right in sign). RPBE met it. Trends between faces are barely tested. No measured case had a halogen, a precursor or a large ligand, or was on Mo or a silicide.", "A random 162 steps were searched again on PET-MAD alone, about three times as hard and from another seed. In rev-vdW-DF2 its top was over 0.1 eV lower (about 14% of a typical barrier) in 24, and that much higher in 11. Only 10 of the lower ones were converged saddles that lead to the products, and those were at most 0.5 eV lower.", "As a test of the program alone, VASP made r²SCAN+rVV10 single points on the same structures for 1099 steps of smaller fragments without spin. Its barriers differed from our DFT code's by a mean 0.004 eV (0.6% of their mean size), and by at most 0.03."], "outcome": "The top is a saddle that was converged on DFT's forces, with a negative curvature along its mode. DFT relaxations from its two sides gave the structures before and after it. Those could stop at 0.05 eV/Å, so either may be a shelf and no true minimum.", "top_above_the_reactants_eV": {"rev-vdW-DF2": 0.53, "r²SCAN+rVV10": 0.65, "optB88-vdW": 0.57, "RPBE": 0.69, "range": "0.16 eV, 26% of their mean size (0.12 eV without RPBE)"}, "reaction_energy_eV": {"rev-vdW-DF2": -0.39, "r²SCAN+rVV10": -0.49, "optB88-vdW": -0.32, "RPBE": -0.43, "range": "0.17 eV, 42% of their mean size (0.17 eV without RPBE)", "signs": "agree"}, "rates": {"about": "By transition-state theory, at kT/h over the highest in free energy of the top and the two sides, with no tunnelling, diffusion or count of equivalent paths. Where two fragments meet, a constant is per site, and is to be multiplied by both coverages. The adsorbate's atoms vibrate harmonically on a rigid slab, with imaginary modes and those under 50 cm⁻¹ raised to that, which understates the entropy of what is loosely bound.", "°C": [200, 300, 400], "forward": {"rev-vdW-DF2_zero_point_change_to_the_top_eV": -0.04, "rev-vdW-DF2_prefactor_over_the_top_at_300_°C_per_s": "1.1e+13", "log10_rate_constant_per_s": {"rev-vdW-DF2": [7.7, 8.7, 9.4], "r²SCAN+rVV10": [6.4, 7.6, 8.5], "optB88-vdW": [7.4, 8.4, 9.1], "RPBE": [6.0, 7.3, 8.2], "range": [1.7, 1.4, 1.2], "range_without_RPBE": [1.3, 1.1, 0.9]}}, "backward": {"rev-vdW-DF2_zero_point_change_to_the_top_eV": -0.03, "rev-vdW-DF2_prefactor_over_the_top_at_300_°C_per_s": "6.4e+12", "log10_rate_constant_per_s": {"rev-vdW-DF2": [3.2, 4.9, 6.1], "r²SCAN+rVV10": [0.8, 3.0, 4.5], "optB88-vdW": [3.6, 5.2, 6.4], "RPBE": [1.1, 3.1, 4.6], "range": [2.8, 2.2, 1.9], "range_without_RPBE": [2.8, 2.2, 1.9]}}}, "in_rev-vdW-DF2": {"apart": {"SiCl2N(CH3)2*": "N to 1 Si; Si to 1 Si", "SiClN(CH3)2*": "N to 1 Si; Si to 1 Pt and 2 Si", "Cl*": "Cl to 1 Si"}, "along_the_path": {"before": {"eV_against_the_top_on_the_structures_mesh": -0.5, "parting_Si10–Cl11_Å": 2.09, "bonded": "N to 1 Si; Si to 1 Pt and 1 Si"}, "top": {"eV_against_the_top_on_the_structures_mesh": 0.0, "parting_Si10–Cl11_Å": 3.02, "bonded": "N to 1 Si; Si to 1 Pt and 1 Si; Cl to 1 Si"}, "after": {"eV_against_the_top_on_the_structures_mesh": -0.74, "parting_Si10–Cl11_Å": 4.26, "bonded": "N to 1 Si; Si to 2 Pt and 1 Si; Cl to 1 Si"}}, "at_the_top": {"bonds_to_the_slab_Å": {"N5–Si(s)": [1.96], "Si10–Pt(s)": [2.31], "Si10–Si(s)": [2.83], "Cl11–Si(s)": [2.16]}, "own_bonds_Å": {"C1–N5": 1.5, "N5–C6": 1.5, "N5–Si10": 1.9, "Si10–Cl12": 2.07}, "bader_charge_e": -0.41, "bader_charges_e": {"C1": 0.25, "N5": -1.52, "C6": 0.26, "Si10": 1.75, "Cl11": -0.72, "Cl12": -0.7}, "work_function_eV": {"clean": 5.07, "with_it": 4.32}, "d_band_centre_of_the_bonded_atoms_when_clean_eV": -3.52, "largest_move_of_a_slab_atom_Å": 0.18, "wavenumbers_cm-1": "96i 41 63 78 84 117 149 191 200 222 246 260 277 287 347 475 518 565 850 978 1072 1082 1147 1202 1386 1412 1418 1425 1441 1446 2930 2943 3012 3019 3026 3059", "structure_Å": "C1 0.00 0.00 2.21; H2 -0.78 0.48 1.60; H3 -0.32 -0.04 3.26; H4 0.93 0.58 2.12; N5 0.25 -1.40 1.72; C6 1.25 -2.06 2.63; H7 1.53 -3.03 2.22; H8 2.14 -1.42 2.68; H9 0.81 -2.17 3.63; Si10 -1.39 -2.30 1.40; Cl11 -0.31 -5.06 2.03; Cl12 -2.39 -2.16 3.20; Si(s) 0.85 -1.50 -0.14; Pt(s) -1.17 -2.78 -0.85; Si(s) -0.36 -5.01 -0.12"}}, "run_times": ["a search for a fragment's poses with the learned potential PET-MAD (108 atoms): 743 s on 16 vCPUs (AMD EPYC).", "a search for a step's saddles with the learned potential PET-MAD (108 atoms): 2,102 s on 16 vCPUs (Intel Xeon).", "rev-vdW-DF2 search for a saddle and its ends in our DFT code, with the learned potential PET-MAD choosing the steps (108 atoms): 4,163 s on 16 vCPUs (Intel Xeon).", "rev-vdW-DF2 relaxation of a slab in our DFT code (96 atoms): 43 s on 16 vCPUs (AMD EPYC).", "rev-vdW-DF2 single point on a slab in our DFT code, with a search for lower electronic states, 3 runs (96 to 108 atoms): 36 to 480 s each on 16 vCPUs (AMD EPYC, Intel Xeon).", "r²SCAN+rVV10 single point on a slab in our DFT code, with a search for lower electronic states, 2 runs (96 to 108 atoms): 139 to 228 s each on 16 vCPUs (AMD EPYC).", "optB88-vdW single point on a slab in our DFT code, with a search for lower electronic states, 2 runs (96 to 108 atoms): 39 to 183 s each on 16 vCPUs (AMD EPYC, Intel Xeon).", "RPBE single point on a slab in our DFT code, with a search for lower electronic states, 2 runs (96 to 108 atoms): 25 to 40 s each on 16 vCPUs (AMD EPYC).", "searches for saddles and their ends with a learned potential, and not DFT (108 atoms): 26 s on one shared H100.", "rev-vdW-DF2 force constants of an adsorbate by finite differences in our DFT code, 2 runs (108 atoms): 809 to 1,204 s each on 16 vCPUs (AMD EPYC, Intel Xeon)."]}